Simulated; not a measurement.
{"formula": "Bi2Au5F21", "space_group": "P-1", "property": "spin–orbit splittings at the band edges", "method": {"name": "r²SCAN with spin–orbit coupling", "program": "dft", "known_error": "In our tests on 11 semiconductors with no atom heavier than tellurium, r²SCAN's split-off energies were typically 5% under the measured ones (in Carrier and Wei, arXiv:cond-mat/0403409), while its gaps are usually too narrow, and its spin splittings have had only one test against measurement (Sakano et al., arXiv:1205.3005)."}, "notes": ["The bands, and so the gap, were made self-consistent with spin–orbit coupling, with no atom moved.", "The crystal has an inversion, which with time reversal keeps every level twofold, so no band's spins are split.", "Coordinates of k are in the reciprocal axes of the conventional cell.", "The remaining notes are on the crystal's structure and ground state.", "Without spin–orbit coupling, the gap in r²SCAN of a compound of Pb, Bi or Po can be far wider than the real one, as it is in PbTe and Bi₂Te₃.", "With spin–orbit coupling a gap in r²SCAN is usually too narrow, so it needn't be nearer the real one than the gap without."], "caution": "The crystal's structure or ground state is in some doubt; see the notes after the results.", "structure": {"cell": {"a": 7.957, "b": 9.154, "c": 12.021, "alpha": 89.27, "beta": 87.03, "gamma": 86.69}, "sites": [["Bi", "2i", 0.169, 0.1816, -0.0022], ["Bi", "2i", 0.1851, 0.313, 0.4929], ["Au", "2i", 0.0565, 0.5083, 0.7857], ["Au", "2i", 0.0619, 0.9795, 0.7021], ["Au", "2i", 0.3088, 0.7217, 0.4035], ["Au", "2i", 0.3327, 0.7764, 0.0938], ["Au", "2i", 0.4582, 0.7499, 0.7622], ["F", "1a", 0, 0, 0], ["F", "1g", 0, 0.5, 0.5], ["F", "2i", 0.0076, 0.1387, 0.4179], ["F", "2i", 0.0787, 0.4064, 0.0915], ["F", "2i", 0.0715, 0.7208, 0.3716], ["F", "2i", 0.089, 0.116, 0.19], ["F", "2i", 0.098, 0.3855, 0.3096], ["F", "2i", 0.0996, 0.7318, 0.0721], ["F", "2i", 0.1481, 0.1051, 0.8123], ["F", "2i", 0.2049, 0.424, 0.6667], ["F", "2i", 0.2042, 0.4026, 0.885], ["F", "2i", 0.2108, 0.073, 0.5958], ["F", "2i", 0.2731, 0.7177, 0.8657], ["F", "2i", 0.3081, 0.7368, 0.6442], ["F", "2i", 0.294, 0.9206, 0.357], ["F", "2i", 0.3263, 0.9601, 0.0076], ["F", "2i", 0.3356, 0.5113, 0.4434], ["F", "2i", 0.3491, 0.6009, 0.1804], ["F", "2i", 0.3599, 0.2109, 0.3466], ["F", "2i", 0.3953, 0.238, 0.1127], ["F", "2i", 0.437, 0.1852, 0.8799], ["F", "2i", 0.4558, 0.2647, 0.5672]], "relaxed_in": "r²SCAN", "starting_structure": "a guess, made by putting other elements into another crystal's structure, and relaxing or resizing it with learned potentials"}, "values": {"r²SCAN_gap_without_the_coupling_eV": 2.12, "r²SCAN_gap_with_the_coupling_eV": 1.95, "valence_top_at": "near k = (0.38, 0.5, −0.21)", "conduction_bottom_at": "zone-boundary point k = (0.5, 0, 0)", "valence_spin_splitting_meV": 0, "valence_spin_splitting_coefficient_α_eV_Å": 0, "conduction_spin_splitting_meV": 0, "conduction_spin_splitting_coefficient_α_eV_Å": 0}, "ground_state": {"method": "r²SCAN", "program": "dft", "energy_above_hull_meV_per_atom": 0, "magnetic_order": "none"}, "notes_on_the_results": {"notes": ["Without the coupling, neither edge is a threefold level that lies clear of the other bands, so no split-off energy is given.", "The remaining notes are on the crystal's structure and ground state.", "The ground state's band edges weren't searched for again with spin–orbit coupling, so its gap with that may be too wide."]}, "run_times": {"this_property": ["r²SCAN+SOC single point with band energies (56 atoms, 12 k-points, with a search for the band edges over many further k-points): 52 s on 16 vCPUs (AMD EPYC)."]}}